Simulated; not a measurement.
{"material": "amorphous SiO₂/largely crystalline HfO₂ with an oxide layer of 75% Po and 25% Dy", "family": "dipole layers between amorphous silica and largely crystalline hafnia", "design": {"dopant": "Dy", "codopant": "Po", "share": 75}, "added_cations_1e14_per_cm2": {"Dy": 1.81, "Po": 5.44}, "method": "Learned potentials made this structure. NEP89 quenched the two films, and PET-MAD relaxed them, and then, with every mass set to 25 u, melted the middle of the stack at 5000 K, held it at 3200 K for 4.5 ps, cooled it to 1400 K in 9 ps and then to 100 K, and relaxed it. r²SCAN in our DFT code at 500 eV (PAW, Γ point, dipole correction) then relaxed it for up to 12 steps, towards 0.12 eV/Å. Atoms tagged 0 stayed where the potentials put them, and those tagged 2 moved as one body. The undoped stacks' and crystalline oxides' values were calculated beforehand in our DFT code, with the same PAW files. A threshold shift is the vacuum step of a blank, which is the same stack with a layer of HfO₂, less this stack's. The learned potential is poor for open 4f shells, so it melted Y in place of Dy, and only the DFT relaxation tells the two apart. There Dy is trivalent, with its 4f electrons held in the core, so their levels are left out of the gap.", "check_against_measurements": "This method missed its check: for six elements, differences between mean shifts were 0.32 V off, where 0.25 was allowed and predicting no change gives 0.44. That supports a large change's direction, and not its size. The other quantities are unchecked. Measured with Dy alone, in other stacks: about −0.25 V from a 1 nm cap, of which an unknown share reached the interface (Van Elshocht et al., Journal of Vacuum Science and Technology B 27, 209, 2009). No measured shift was compared for Po.", "limits": "There is no silicon channel, gate metal or fixed charge, and the layer was put at the interface by hand. The potentials have no explicit long-range electrostatics. PET-MAD's energies favour large dipoles more than r²SCAN's do, so it probably exaggerates differences between layers. The slab's free faces can set its gap. The melt's height is fixed by an assumed volume for each oxide, which the added thickness mostly repeats.", "note": "This is one small glass. Its step scatters from glass to glass by 0.6 to 1.2 V, depending on the layer, so only the mean of many is a prediction. A state's shares are as our DFT code divides it among the atoms, and another division would give other shares.", "caution": "Some of these results are doubtful; see the notes after them.", "zero_of_the_shifts": "The blank only adds HfO₂ to HfO₂, which should shift nothing, yet its vacuum step lies 0.26 ± 0.05 V from that of the stack with no layer, for an unknown cause. So the zero of these shifts is unsure by about that much, and those from the blank were mostly more negative than the measured ones.", "threshold_shift_of_all_cells_V": {"mean": -0.756, "standard_error": 0.068, "cells": 127, "mean_from_the_stack_with_no_layer": -0.495}, "r2SCAN": {"vacuum_step_hafnia_less_silica_eV": -1.529, "slab_gap_eV": 3.407, "highest_filled_state_shares": {"Si": 0.0, "O": 0.85, "Hf": 0.02, "Po": 0.12, "Dy": 0.0}, "lowest_empty_state_shares": {"Si": 0.04, "O": 0.46, "Hf": 0.0, "Po": 0.49, "Dy": 0.0}, "threshold_shift_V": -0.553, "largest_force_left_eV_per_angstrom": 0.772, "dopants": {"Dy": {"effective_coordination_number": 5.21, "oxygen_bond_angstrom": 2.271, "share_of_its_oxygens_on_Si": 0.1, "share_of_its_oxygens_on_Hf": 0.7}, "Po": {"effective_coordination_number": 3.4, "oxygen_bond_angstrom": 2.071, "share_of_its_oxygens_on_Si": 0.43, "share_of_its_oxygens_on_Hf": 0.38}}, "Si_O_Si_bridges": 43, "oxygens_on_one_Si": 10, "O_O_bonds": 0}, "structure_from_the_learned_potentials": {"cell_angstrom": [10.5, 10.5, 30.0], "elements": "Si Si Si O O Si O Si O O O O O Si O Si O Si O O O Si O O Si O O O O O Si Si Si O Si Si O Si O O O O Si O Si O O O O O Si Si O O O Si Si O O O Si O O Si O O O O O O O O Hf O O O Hf O O O O O O O O O O O Hf Hf O O O O Hf O Hf Hf Hf Hf Hf O O O O Hf O Hf O Hf Hf O O O O Hf O O Hf O Hf Hf Hf O O Hf Hf O Hf Hf O O O O Hf O O O O O O O O O Po O O O O Po O Po O O Dy Po O O O O O O Po Dy Po O O", "tags": "10000010011110101010001000001111110011000001101000111111111011110110100012221221221222211111122111212121121212221121112221122111221221211122122111111111111111111111111", "positions_angstrom": [[3.271, 10.426, 12.476], [4.351, 6.326, 9.064], [2.448, 8.462, 8.215], [2.838, 4.144, 6.375], [7.627, 9.33, 5.517], [5.653, 1.527, 7.964], [4.885, 0.969, 9.265], [7.677, 0.293, 6.211], [6.146, 0.677, 6.645], [10.491, 6.641, 10.684], [8.645, 7.033, 12.586], [3.02, 8.844, 12.78], [4.835, 0.253, 12.808], [7.079, 5.138, 6.317], [2.431, 5.862, 12.783], [1.261, 4.443, 6.624], [2.326, 1.967, 9.04], [0.442, 7.311, 6.565], [2.959, 0.288, 10.945], [1.574, 8.473, 6.831], [0.241, 3.421, 5.823], [9.214, 2.897, 6.14], [9.314, 4.616, 11.764], [8.537, 1.519, 5.481], [8.112, 7.9, 6.147], [5.745, 7.101, 8.905], [7.882, 7.853, 7.768], [10.353, 6.924, 8.016], [9.154, 2.212, 12.427], [9.589, 10.099, 11.966], [0.033, 7.693, 9.451], [8.644, 9.845, 10.633], [9.1, 6.122, 11.322], [0.209, 2.898, 10.34], [7.291, 6.694, 8.757], [4.309, 4.074, 7.053], [5.886, 4.852, 17.313], [5.51, 4.097, 13.195], [3.362, 9.729, 8.563], [4.557, 2.524, 7.365], [8.149, 4.062, 5.756], [8.451, 0.153, 7.629], [8.473, 1.536, 8.498], [9.458, 8.848, 9.661], [3.306, 0.657, 9.424], [7.405, 5.312, 7.909], [1.484, 8.368, 9.505], [3.285, 7.091, 8.129], [7.002, 2.208, 8.567], [9.685, 7.836, 5.713], [6.011, 0.956, 13.705], [10.214, 3.282, 11.842], [7.956, 6.361, 10.18], [2.228, 0.824, 13.356], [6.538, 5.242, 12.723], [9.071, 0.717, 12.988], [3.2, 5.163, 11.518], [8.702, 0.861, 9.964], [4.218, 4.087, 12.188], [4.376, 4.826, 8.488], [1.152, 0.698, 14.592], [7.416, 2.459, 15.749], [0.964, 3.373, 12.845], [1.492, 3.364, 9.459], [0.984, 4.418, 8.244], [2.337, 4.321, 10.454], [4.955, 4.463, 14.693], [9.368, 2.627, 7.738], [7.268, 9.191, 11.13], [7.318, 6.586, 5.582], [1.026, 5.926, 5.987], [5.529, 4.662, 6.128], [1.101, 9.918, 20.387], [3.805, 6.487, 22.697], [6.292, 1.241, 24.456], [3.805, 9.987, 22.699], [6.517, 3.029, 20.392], [6.334, 6.488, 22.499], [1.087, 6.483, 22.52], [5.202, 4.786, 20.737], [6.291, 4.738, 24.453], [3.492, 1.233, 24.517], [0.016, 4.774, 20.854], [8.732, 8.235, 24.519], [1.046, 4.734, 24.476], [6.292, 8.244, 24.449], [9.061, 2.98, 22.705], [2.517, 4.403, 20.075], [6.624, 10.106, 20.4], [4.026, 8.191, 19.101], [7.738, 8.368, 20.32], [3.085, 7.439, 15.323], [5.082, 8.416, 17.109], [6.334, 9.994, 22.495], [2.344, 6.484, 24.1], [9.387, 1.383, 17.054], [1.348, 6.496, 20.298], [9.114, 4.723, 19.119], [10.179, 1.232, 23.0], [9.105, 1.338, 19.153], [7.585, 9.985, 24.084], [6.759, 7.691, 14.638], [1.088, 9.985, 22.519], [10.226, 9.943, 18.938], [3.392, 4.062, 17.043], [2.343, 2.983, 24.099], [2.441, 8.397, 20.447], [10.176, 4.732, 23.002], [5.335, 6.615, 18.849], [7.584, 6.485, 24.086], [2.343, 9.984, 24.1], [9.061, 9.983, 22.703], [10.462, 8.182, 20.857], [3.984, 6.3, 10.647], [6.336, 2.983, 22.497], [1.201, 2.988, 20.436], [3.89, 1.145, 17.052], [5.168, 1.315, 20.869], [7.584, 2.981, 24.086], [3.492, 8.234, 24.516], [4.923, 4.737, 22.98], [4.088, 4.916, 18.781], [6.617, 6.504, 20.411], [1.089, 2.978, 22.517], [3.807, 2.986, 22.701], [9.154, 8.137, 18.864], [4.003, 1.125, 19.03], [0.727, 5.186, 15.132], [4.922, 8.238, 22.978], [4.924, 1.237, 22.98], [1.47, 9.744, 15.247], [1.048, 8.236, 24.477], [8.73, 4.731, 24.517], [8.327, 8.442, 17.061], [10.177, 8.235, 23.002], [7.744, 4.77, 20.679], [10.415, 1.209, 20.885], [2.805, 6.522, 18.83], [1.048, 1.236, 24.477], [8.734, 1.231, 24.518], [10.442, 3.032, 18.932], [9.062, 6.484, 22.707], [3.491, 4.736, 24.515], [5.076, 9.994, 19.152], [2.087, 3.969, 14.508], [5.013, 2.893, 18.873], [7.894, 6.407, 18.739], [1.316, 2.104, 15.407], [7.73, 1.287, 20.753], [5.217, 3.214, 16.374], [10.027, 0.61, 14.298], [1.751, 7.679, 13.957], [10.441, 6.513, 18.881], [5.207, 8.162, 20.885], [7.713, 0.011, 16.374], [6.643, 7.448, 12.673], [2.798, 9.499, 18.026], [7.894, 3.011, 18.907], [7.556, 0.41, 13.496], [5.767, 0.462, 15.234], [6.0, 2.536, 13.288], [8.966, 4.665, 17.066], [9.309, 3.103, 15.879], [6.68, 6.897, 16.763], [3.731, 9.697, 16.179], [2.278, 1.21, 20.009], [7.572, 0.071, 18.55]]}, "structure_after_r2SCAN": {"cell_angstrom": [10.5, 10.5, 30.0], "elements": "Si Si Si O O Si O Si O O O O O Si O Si O Si O O O Si O O Si O O O O O Si Si Si O Si Si O Si O O O O Si O Si O O O O O Si Si O O O Si Si O O O Si O O Si O O O O O O O O Hf O O O Hf O O O O O O O O O O O Hf Hf O O O O Hf O Hf Hf Hf Hf Hf O O O O Hf O Hf O Hf Hf O O O O Hf O O Hf O Hf Hf Hf O O Hf Hf O Hf Hf O O O O Hf O O O O O O O O O Po O O O O Po O Po O O Dy Po O O O O O O Po Dy Po O O", "tags": "10000010011110101010001000001111110011000001101000111111111011110110100012221221221222211111122111212121121212221121112221122111221221211122122111111111111111111111111", "positions_angstrom": [[3.263, 10.493, 12.516], [4.351, 6.326, 9.064], [2.448, 8.462, 8.215], [2.838, 4.144, 6.375], [7.627, 9.33, 5.517], [5.653, 1.527, 7.964], [4.904, 0.958, 9.266], [7.677, 0.293, 6.211], [6.146, 0.677, 6.645], [10.489, 6.594, 10.662], [8.664, 7.1, 12.564], [3.057, 8.924, 12.843], [4.79, 0.422, 12.965], [7.079, 5.138, 6.317], [2.6, 5.819, 12.835], [1.261, 4.443, 6.624], [2.345, 1.988, 9.08], [0.442, 7.311, 6.565], [3.047, 0.292, 10.96], [1.574, 8.473, 6.831], [0.241, 3.421, 5.823], [9.214, 2.897, 6.14], [9.174, 4.613, 11.692], [8.537, 1.519, 5.481], [8.112, 7.9, 6.147], [5.745, 7.101, 8.905], [7.882, 7.853, 7.768], [10.353, 6.924, 8.016], [9.191, 2.232, 12.44], [9.576, 10.132, 12.04], [0.034, 7.681, 9.462], [8.678, 9.887, 10.674], [9.077, 6.149, 11.314], [0.238, 2.931, 10.386], [7.291, 6.694, 8.757], [4.309, 4.074, 7.053], [6.0, 5.585, 16.969], [5.582, 4.175, 13.025], [3.362, 9.729, 8.563], [4.557, 2.524, 7.365], [8.149, 4.062, 5.756], [8.451, 0.153, 7.629], [8.473, 1.536, 8.498], [9.458, 8.833, 9.734], [3.324, 0.658, 9.427], [7.405, 5.312, 7.909], [1.474, 8.375, 9.496], [3.285, 7.091, 8.129], [7.002, 2.208, 8.567], [9.685, 7.836, 5.713], [6.043, 1.193, 13.668], [10.177, 3.359, 11.848], [7.931, 6.431, 10.192], [2.114, 0.888, 13.268], [6.52, 5.43, 12.733], [9.079, 0.769, 13.05], [3.253, 5.192, 11.487], [8.746, 0.875, 9.961], [4.337, 4.084, 11.971], [4.376, 4.826, 8.488], [1.148, 0.822, 14.607], [7.619, 3.223, 15.476], [0.814, 3.646, 12.938], [1.504, 3.392, 9.479], [0.984, 4.418, 8.244], [2.318, 4.386, 10.455], [4.835, 4.369, 14.476], [9.368, 2.627, 7.738], [7.264, 9.3, 11.168], [7.318, 6.586, 5.582], [1.026, 5.926, 5.987], [5.529, 4.662, 6.128], [1.203, 10.634, 20.356], [3.994, 7.234, 22.666], [6.481, 1.988, 24.425], [3.994, 10.734, 22.667], [6.811, 3.797, 20.389], [6.523, 7.235, 22.468], [1.276, 7.23, 22.489], [5.427, 5.498, 20.698], [6.48, 5.486, 24.422], [3.681, 1.98, 24.485], [0.418, 5.499, 20.727], [8.92, 8.982, 24.488], [1.235, 5.481, 24.445], [6.481, 8.991, 24.418], [9.25, 3.727, 22.673], [3.134, 4.104, 19.661], [6.654, 10.834, 20.303], [4.143, 8.846, 19.113], [7.824, 9.108, 20.204], [3.492, 7.803, 15.514], [5.345, 9.314, 17.176], [6.522, 10.741, 22.464], [2.532, 7.232, 24.068], [9.438, 2.066, 16.998], [1.352, 7.382, 20.333], [9.351, 5.459, 18.994], [10.368, 1.979, 22.968], [9.228, 2.045, 19.085], [7.773, 10.732, 24.053], [6.808, 8.02, 14.517], [1.277, 10.732, 22.487], [10.315, 10.665, 18.893], [3.643, 4.546, 16.956], [2.532, 3.73, 24.068], [2.554, 9.135, 20.424], [10.365, 5.479, 22.971], [5.455, 7.288, 18.738], [7.773, 7.232, 24.055], [2.532, 10.732, 24.069], [9.25, 10.73, 22.671], [10.548, 8.916, 20.839], [3.983, 6.368, 10.635], [6.525, 3.73, 22.465], [1.373, 3.588, 20.366], [4.031, 1.72, 17.201], [5.357, 2.16, 20.854], [7.773, 3.729, 24.054], [3.68, 8.982, 24.484], [5.112, 5.484, 22.949], [4.314, 5.475, 18.624], [6.764, 7.205, 20.336], [1.278, 3.726, 22.486], [3.996, 3.733, 22.669], [9.225, 8.882, 18.756], [4.122, 2.178, 19.168], [1.152, 5.495, 15.196], [5.111, 8.985, 22.947], [5.113, 1.984, 22.948], [1.542, 9.883, 15.271], [1.236, 8.983, 24.445], [8.919, 5.479, 24.486], [8.46, 9.146, 16.938], [10.366, 8.982, 22.97], [8.03, 5.541, 20.631], [10.543, 1.957, 20.835], [2.969, 6.922, 19.199], [1.237, 1.983, 24.445], [8.923, 1.978, 24.487], [10.643, 3.704, 18.846], [9.25, 7.231, 22.676], [3.679, 5.483, 24.483], [4.891, 10.791, 19.326], [2.244, 4.111, 14.381], [5.564, 3.645, 18.72], [8.026, 7.102, 18.637], [1.411, 2.21, 15.39], [7.876, 1.972, 20.67], [5.487, 3.74, 16.359], [9.998, 0.712, 14.395], [1.994, 7.833, 14.33], [10.565, 7.314, 18.796], [5.371, 8.844, 20.837], [7.86, 0.658, 16.285], [6.684, 7.611, 12.602], [2.777, 9.79, 17.883], [8.142, 3.769, 18.866], [7.555, 0.51, 13.575], [5.842, 1.061, 15.262], [6.181, 2.666, 13.05], [9.201, 5.335, 16.962], [9.511, 3.766, 15.793], [6.752, 7.615, 16.706], [3.837, 10.372, 16.28], [2.395, 1.722, 20.058], [7.607, 0.775, 18.476]]}, "notes_on_the_results": {"known_limit": "Where our DFT code holds a lanthanide's 4f shell in the core, it uses pslibrary's PAW files with an added f projector. That projector was set by agreement with VASP, so a repeat in VASP isn't wholly independent. "}, "run_times": ["melt and quench of 2 cells with the learned potential PET-MAD, 64 runs (167 atoms): 2,096 to 4,806 s each on 4 vCPUs (AMD EPYC, Intel Xeon).", "r²SCAN relaxation in our DFT code, 128 runs (167 atoms): 538 to 2,374 s each on 16 vCPUs (AMD EPYC, Intel Xeon).", "HSE06 single point in our DFT code, 4 runs (167 atoms): 766 to 1,958 s each on 16 vCPUs (AMD EPYC, Intel Xeon)."]}